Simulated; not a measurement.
{"formula": "BiScSbO6", "space_group": "P-31c", "property": "plasma frequency and Fermi velocity", "method": {"name": "r²SCAN", "program": "The DFT code and BoltzTraP2 26.3.1", "known_error": "In our tests on 28 metals, its plasma frequencies missed the measured ones by 13% in the median and were mostly too high, most of all in the magnets Fe and FeSn, at 1.7 and 2.6 times the measured."}, "notes": ["BoltzTraP2 interpolated the bands from 5975 irreducible k-points. The sums over the Fermi surface are at 300 K, without spin–orbit coupling. The plasma frequency is Drude's, unscreened. All electrons are taken to have one mean free path λ, which isn't calculated. Correlations that make electrons heavier are left out.", "The remaining notes are on the crystal's structure and ground state.", "By the formula's charges, its Bi or Sb has a partly filled s shell, so in the real crystal those ions may split into two valences and open a gap. In our tests BaBiO₃, SrBiO₃ and BiO₂ were metals with one Bi site, but had gaps in lower forms with two."], "caution": "Some of these results are doubtful; see the notes after them.", "structure": {"cell": {"a": 5.361, "c": 9.352}, "sites": [["Bi", "2b", 0, 0, 0], ["Sc", "2c", "1/3", "2/3", 0.25], ["Sb", "2d", "2/3", "1/3", 0.25], ["O", "12i", 0.0158, 0.3609, 0.6351]], "relaxed_in": "r²SCAN", "starting_structure": "a calculated one from the Alexandria database"}, "values": {"plasma_frequency_eV": 2.01, "rms_fermi_velocity_1e5_m_per_s": 2.64, "resistivity_times_mean_free_path_1e-16_ohm_m2": 35.1, "lowest_plasma_frequency_eV": 1.75, "highest_plasma_frequency_eV": 2.46, "resistivity_times_mean_free_path_along_best_axis_1e-16_ohm_m2": 25.6, "resistivity_times_mean_free_path_along_worst_axis_1e-16_ohm_m2": 43.2}, "ground_state": {"method": "r²SCAN", "program": "dft", "energy_above_hull_meV_per_atom": 108, "magnetic_order": "none"}, "notes_on_the_results": {"notes": ["The plasma frequency is 1.75 eV in the ab plane and 2.46 along c, with a root mean square of 2.01. On their own k-mesh, these sums have 0.29 states per eV and atom at the Fermi level.", "The resistivity times λ is 43.2 × 10⁻¹⁶ Ω m² in the ab plane and 25.6 along c, with a harmonic mean of 35.1.", "These figures aren't quite converged: between the two densest k-meshes that were used, the lowest, the middle and the highest plasma frequency differ by 0.05, 0.05 and 0.13 eV, and their root mean square by 4%."]}, "run_times": {"this_property": ["r²SCAN single point with band energies, 16 runs (18 atoms, 320 k-points): from 9 s (bands at 112 k-points) to 88 s (bands at 320 k-points) on 16 vCPUs, summing to 9.1 min.", "BoltzTraP2, band interpolation and Boltzmann transport, 5 runs (18 atoms, 2 bands): from 2 s (112 irreducible k-points) to 31 s (2,118 irreducible k-points) on 4 vCPUs (AMD EPYC), summing to 46 s.", "BoltzTraP2, band interpolation and Boltzmann transport (18 atoms, 2 bands, 5,975 irreducible k-points): 2.5 min on 32 vCPUs (AMD EPYC).", "Together these used 3.8 vCPU-hours."]}}